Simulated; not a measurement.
{"reaction": "[WOF(OH)₂(H₂O)₂] + e⁻ ⇌ [WF(OH)₄(H₂O)]⁻", "what": "Reduction of W(V) with 1 × fluoride, at a net charge of 0, to W(IV), with no proton", "ligand": {"name": "fluoride", "as_a_neutral_molecule": "HF", "SMILES_without_its_movable_protons,_and_with_its_donors_numbered": "[F-:1]"}, "about": "An equilibrium in water at 25 °C and infinite dilution, of the sort that decides what wet etches, cleans and polishes dissolve and keep in solution. A complex here has one central atom, and is given in its lowest form found, with whatever number of bound waters that has. Ions and ligands are crossed to fill series, so many of these species would really precipitate, polymerise or react further, or form too slowly to be seen, and none of that is considered.", "series": ["Reduction of M(V) with 1 × fluoride, at a net charge of 0, to M(IV), with no proton", "Reduction of W(V) with 1 × L, at a net charge of 0, to W(IV), with no proton", "Reduction of W(V) with n × fluoride, at a net charge of 0, to W(IV), with no proton", "Reduction of W(V) with 1 × fluoride, at a net charge of q, to W(IV), with no proton"], "method": {"solvent": "There are two models of the water, both inside a continuum. The fuller one gives each solute 12 explicit outer waters, beyond any that are bound to its centre. The other has no outer waters. The continuum has no hydrogen bonds, and hydrates small or highly charged ions too weakly, so without outer waters a reaction that neutralises charge is often too favourable by many powers of ten.", "structures": "The learned potential OrbMol-v2, with a cheap continuum and corrections from DFT, searched the number of bound waters, the donors, the protons' places, the shape and the conformation. The lowest forms were then relaxed in B3LYP-D4 by PySCF, in C-PCM water with SMD's radii, with def2-SVP on H to F, def2-TZVP on heavier atoms (less the main groups' f functions), and diffuse functions on N, chalcogens and halogens. They were ranked by their free energy in ωB97M-V, the main method, less 8 kJ/mol for each bound water, which is our estimate of its gain from outer waters. The lowest was given outer waters, as were any close second and any likely form with one or two more bound waters, which may last only among outer ones. The lowest of those was then taken, by that method and the potential's vibrations, or by DFT's own where those were in doubt. It's used in every method. The model with no outer waters uses the form from which that cluster was begun, which needn't be its own lowest. Except under its clusters, a species is described below as it is with no outer waters.", "outer_waters": "The learned potential searched about 250 arrangements of the outer waters on that form, and B3LYP-D4 relaxed the whole of the likeliest cluster in which the solute keeps its protons and ligands. Its vibrations are from one-sided differences of DFT's forces, less the potential's estimate of their anharmonic error. A solute X has the chemical potential of X(H₂O)₁₂, less that of (H₂O)₁₂ at a twelfth of the liquid's concentration. One minimum so stands for the liquid's many arrangements. Bound waters may come off as it relaxes, which leaves more than 12 outer ones, and those further ones are subtracted at water's own chemical potential. The solute's conformation isn't searched again among the waters, so it may keep an inner hydrogen bond that they would really open. A free ligand, or an ion with only water's ligands, usually has the mean of two or three independent searches. Any CCSD(T) value with outer waters is ωB97M-V's, plus what CCSD(T) changes in the reaction without them, in which each proton is for this counted as H₃O⁺ less H₂O. There is none if a species has another form among the waters.", "free_energies": "All methods share the terms for nuclear motion: a rigid rotor with B3LYP-D4's unscaled harmonic vibrations, from differences of its forces, with Grimme's free-rotor entropy for modes under about 100 cm⁻¹. Small imaginary wavenumbers, which waters' nearly free turns often give, count as real. The terms include the spin's multiplicity and the symmetry number, which for a complex and its clusters is that of its donors on the nearest ideal polyhedron, halved if it's chiral and its ligand isn't. A linear complex has the whole molecule's, if that is larger. Other forms, conformers and orbital degeneracy aren't counted. Solutes are at 1 mol/L, and water is the pure liquid.", "stand_ins": "So it searched again, with a closed-shell element standing in for the centre, for the outer waters of [WOF(OH)₂(H₂O)₂], and for the forms and outer waters of [WF(OH)₄(H₂O)]⁻. DFT relaxed both results with the real element, and the second was taken if it was clearly lower or a new form.", "energies": "Final energies are single points by PySCF, in the def2-TZVPD basis with density fitting, in SMD's continuum of water at 25 °C, with SMD18's radii for Br and I and at least 2 Å for each metal. Elements past Kr have def2's scalar-relativistic core potentials, and there is no other relativity, no spin–orbit coupling and no counterpoise correction. The second continuum is C-PCM, with 1.2 times the van der Waals radii (1.32 Å for H, and at least 2.4 Å for metals) and no surface tensions. The values in a vacuum are on the same structures. There most ions with two or more negative charges don't bind their last electrons, which only the basis holds in. Open shells are unrestricted. Several fillings of the centre's open shell were tried where its levels lie close.", "water": "With outer waters, a water molecule's chemical potential is the step from (H₂O)₁₂ to (H₂O)₁₃, by the means of about 16 searches of each. Without them, it's that of one molecule in the continuum, at 55.34 mol/L.", "protons": "With outer waters, the proton's chemical potential is calculated, as the step from (H₂O)₁₂ to H⁺(H₂O)₁₂. Without them it isn't calculated: its hydration free energy is −1112.5 kJ/mol, which Tissandier and colleagues derived from measurements (as given by Kelly, Cramer and Truhlar, J. Phys. Chem. B 111, 408).", "electrons": "The electron is at the standard hydrogen electrode, with H₂ gas at 1 bar calculated in the same method.", "properties": "Charges, spins and Wiberg's bond orders are of ωB97M-V's orbitals in SMD, in intrinsic atomic orbitals that are built on the free atoms' Hartree–Fock orbitals. The frontier levels are that calculation's too, where the lowest empty one is often a diffuse state, and the dipole is about the centre of mass.", "tests": "Of 464 species that were searched again with twice the starts, 13 came out over 14 kJ/mol lower with outer waters, which is 2.5 powers of ten in a constant, and 13 as much higher. The largest fall was 25 kJ/mol. Of 925 searches of outer waters on ions that had several, 1 ended over 25 kJ/mol above their middle one, or the lower of two. Such a stray is left out, but wouldn't be noticed in a complex with a ligand, which nearly always has only one. In 189 reactions with no outer waters, ωB97M-V/def2-QZVPPD was 2.9 kJ/mol from the main method on average (4.2% of their free energies' mean size). In 189 reactions with no outer waters, ωB97M-V by Psi4 was 0.9 kJ/mol from the main method on average (1.3% of their free energies' mean size).", "runs": "The runs below include those on rival forms, whose warnings needn't apply to the forms that are used."}, "results": [{"model": "with 12 outer waters", "equation": "[WOF(OH)₂(H₂O)₂] + e⁻ ⇌ [WF(OH)₄(H₂O)]⁻", "known_error": "Against 76 potentials that were measured, or follow from measured constants, ωB97M-V's values with 12 outer waters were 0.20 V off on average (34% of their mean size), with a mean error of +0.12. The other methods' average misses were: PBE0-D3(BJ) 0.19, r²SCAN-D4 0.31, CCSD(T) 0.08 (on 12). Between like-charged cases that differ only in the ion or the ligand, the 104 changes were off by 35% of their measured mean size, and 96% of the 83 of 0.2 V or more had the right sign. Within one oxidation state, the 46 changes were off by 14% of their measured mean size, and 100% of the 35 of 0.2 V or more had the right sign. The check of ωB97M-V, whose marks were 0.3 V, 50% and 85%, was passed. For the 5 with this case's charges, the mean error was +0.05, with a standard deviation of 0.33. Too few have this ion or this ligand to give an error for those.", "scatter": "Independent searches of one solute's outer waters scatter by about 6 kJ/mol, which here is a standard deviation of about 0.08 in the value.", "standard potential against the hydrogen electrode, in V": {"ωB97M-V": -1.2, "PBE0-D3(BJ)": -1.23, "r²SCAN-D4": -1.41}, "agreement": "The 3 methods agree in sign, and span 0.21, or 17% of ωB97M-V's value. They share the structures and the model of the water, whose errors aren't in that spread."}, {"model": "with no outer waters", "equation": "[WOF(OH)₂(H₂O)₂] + e⁻ ⇌ [WF(OH)₄(H₂O)]⁻", "known_error": "Against 76 potentials that were measured, or follow from measured constants, ωB97M-V's values with no outer waters were 0.47 V off on average (83% of their mean size), with a mean error of +0.43. The other methods' average misses were: PBE0-D3(BJ) 0.36, r²SCAN-D4 0.27, LC-ωPBE-D3(BJ) 0.44, CCSD(T) 0.29 (on 12). Between like-charged cases that differ only in the ion or the ligand, the 104 changes were off by 29% of their measured mean size, and 99% of the 83 of 0.2 V or more had the right sign. Within one oxidation state, the 46 changes were off by 18% of their measured mean size, and 100% of the 35 of 0.2 V or more had the right sign. The check of ωB97M-V, whose marks were 0.3 V, 50% and 85%, was missed. For the 5 with this case's charges, the mean error was +0.32, with a standard deviation of 0.23. Too few have this ion or this ligand to give an error for those.", "standard potential against the hydrogen electrode, in V": {"ωB97M-V": -1.15, "PBE0-D3(BJ)": -1.38, "r²SCAN-D4": -1.54, "LC-ωPBE-D3(BJ)": -1.26}, "agreement": "The 4 methods agree in sign, and span 0.39, or 34% of ωB97M-V's value. They share the structures and the model of the water, whose errors aren't in that spread.", "in_another_continuum": {"ωB97M-V in C-PCM": -1.1}}], "free_energy's_parts_kJ_per_mol, with H₂ as the reductant": {"ωB97M-V energy in a vacuum": 1386.1, "ωB97M-V SMD solvation": -136.4, "the protons' cited hydration": -1112.5, "B3LYP-D4 nuclear motion, with spin and symmetry": -25.9, "total with no outer waters": 111.3, "ωB97M-V change to the model with outer waters": 4.9, "total with 12 outer waters": 116.2}, "species": [{"species": "[WOF(OH)₂(H₂O)₂]", "spin": "doublet", "spins_tried": ["doublet"], "ωB97M-V_⟨S²⟩": 0.754, "coordination_number": 6, "shape": "distorted octahedral", "opposite_each_other": ["F and OH", "H₂O and O", "H₂O and OH"], "bonds_to_the_centre": [{"donor": "F", "B3LYP-D4_lengths_Å": [1.982], "ωB97M-V_bond_orders": [0.54]}, {"donor": "O", "B3LYP-D4_lengths_Å": [1.723], "ωB97M-V_bond_orders": [1.77]}, {"donor": "OH", "B3LYP-D4_lengths_Å": [1.947, 1.967], "ωB97M-V_bond_orders": [0.79, 0.72]}, {"donor": "H₂O", "B3LYP-D4_lengths_Å": [2.192, 2.369], "ωB97M-V_bond_orders": [0.32, 0.2]}], "ωB97M-V_charges_e": {"W": 1.94, "F": -0.63, "H₂O, on average": 0.17, "OH, on average": -0.47, "O": -0.7}, "ωB97M-V_spin_on_the_centre": 0.95, "most_positive_proton": {"on": "O", "ωB97M-V_charge_e": 0.447, "B3LYP-D4_bond_length_Å": 0.974}, "ωB97M-V_levels_eV": {"highest filled": -7.858, "lowest empty": 0.625}, "ωB97M-V_dipole_D": 14.94, "ωB97M-V_SMD_solvation_energy_kJ_per_mol": -201.3, "B3LYP-D4_zero_point_energy_kJ_per_mol": 212.1, "symmetry_number": 0.5, "searched": {"relaxations by the learned potential": 132, "constitutions ranked by DFT": 8, "forms that DFT began to relax": 7}, "other_forms": [{"form": "[WOF(OH)₂(H₂O)]", "spin": "doublet", "shape": "trigonal bipyramidal", "donors": {"F": 1, "O": 1, "OH": 2, "H₂O": 1}, "free_energy_above_it_with_no_outer_waters_kJ_per_mol": {"ωB97M-V": 8.8, "PBE0-D3(BJ)": 4.5, "r²SCAN-D4": 10.8, "LC-ωPBE-D3(BJ)": 6.2}}], "B3LYP-D4_harmonic_wavenumbers_cm⁻¹": "99 102 133 146 162 175 184 211 227 256 260 280 312 344 380 392 435 508 568 574 616 658 814 915 950 1570 1594 3717 3748 3752 3767 3788 3826", "B3LYP-D4_atoms_Å": "W 0.000 0.000 0.000; F -1.819 -0.392 0.683; O -0.010 -2.013 -0.868; O 1.297 0.569 -1.364; O -1.436 0.252 -1.867; O -0.367 1.878 0.361; O 0.978 -0.487 1.333; H -2.218 -0.324 -1.902; H 0.263 2.507 -0.027; H 0.365 -2.129 -1.758; H 1.644 -0.118 -1.956; H -1.014 0.181 -2.739; H -0.842 -2.518 -0.848", "its_clusters_with_outer_waters": [{"hydrogen_bonds_given_to_the_outer_waters": 6, "hydrogen_bonds_taken_from_them": 3, "ωB97M-V_charge_on_them_e": 0.2, "B3LYP-D4_bonds_to_the_centre_Å": {"F": [1.98], "O": [1.727], "OH": [1.958, 1.987], "H₂O": [2.142, 2.342]}, "ωB97M-V_chemical_potential_less_that_with_no_outer_waters_kJ_per_mol": -18.9}], "the_first_cluster's_B3LYP-D4_atoms_Å": "W 0.000 0.000 0.000; F -1.521 -0.243 1.244; O -0.169 -2.103 -0.374; O 0.933 0.243 -1.737; O -1.834 -0.101 -1.452; O -0.414 1.912 0.079; O 1.325 -0.159 1.096; H -2.688 -0.449 -1.079; H -0.182 2.526 -0.653; H 0.095 -2.392 -1.295; H 1.129 -0.581 -2.217; H -1.705 -0.569 -2.316; H -1.054 -2.517 -0.150; O -4.797 1.440 0.548; H -4.976 1.940 -0.284; H -3.990 1.881 0.915; O 1.114 2.097 -3.702; H 0.354 1.862 -4.274; H 1.086 1.414 -2.982; O -5.032 2.893 -1.811; H -4.119 2.731 -2.159; H -5.626 2.529 -2.484; O -2.538 -3.055 0.335; H -2.864 -3.863 -0.089; H -3.194 -2.348 0.117; O -1.507 -1.188 -3.933; H -2.277 -1.657 -4.291; H -1.452 -0.330 -4.428; O -2.477 2.338 -2.634; H -2.259 1.520 -2.129; H -1.778 2.979 -2.374; O -2.558 2.752 1.475; H -1.762 2.459 0.952; H -2.652 3.696 1.281; O 0.624 -2.464 -2.863; H 0.893 -3.300 -3.271; H -0.127 -2.111 -3.401; O -0.169 3.738 -1.997; H 0.136 4.654 -1.932; H 0.392 3.291 -2.686; O -4.161 -0.969 -0.403; H -4.434 -0.098 0.011; H -4.836 -1.169 -1.069; O -1.330 1.335 -4.910; H -1.847 1.777 -4.189; H -1.719 1.632 -5.746; O -2.036 -3.168 3.086; H -2.423 -3.989 3.423; H -2.249 -3.168 2.126"}, {"species": "[WF(OH)₄(H₂O)]⁻", "spin": "triplet", "spins_tried": ["triplet", "singlet"], "ωB97M-V_⟨S²⟩": 2.007, "coordination_number": 6, "shape": "octahedral", "opposite_each_other": ["F and OH", "H₂O and OH", "OH and OH"], "bonds_to_the_centre": [{"donor": "F", "B3LYP-D4_lengths_Å": [2.068], "ωB97M-V_bond_orders": [0.43]}, {"donor": "OH", "B3LYP-D4_lengths_Å": [1.953, 1.993, 1.994, 2.07], "ωB97M-V_bond_orders": [0.81, 0.7, 0.69, 0.56]}, {"donor": "H₂O", "B3LYP-D4_lengths_Å": [2.318], "ωB97M-V_bond_orders": [0.24]}], "ωB97M-V_charges_e": {"W": 1.74, "F": -0.71, "OH, on average": -0.54, "H₂O": 0.14}, "ωB97M-V_spin_on_the_centre": 1.83, "most_positive_proton": {"on": "O", "ωB97M-V_charge_e": 0.431, "B3LYP-D4_bond_length_Å": 0.972}, "ωB97M-V_levels_eV": {"highest filled": -6.633, "lowest empty": 0.775}, "ωB97M-V_dipole_D": 7.89, "ωB97M-V_SMD_solvation_energy_kJ_per_mol": -337.7, "B3LYP-D4_zero_point_energy_kJ_per_mol": 203.3, "symmetry_number": 1, "searched": {"relaxations by the learned potential": 528, "constitutions ranked by DFT": 25, "forms that DFT began to relax": 26}, "other_forms": [{"form": "[WF(OH)₄]⁻", "spin": "triplet", "shape": "trigonal bipyramidal", "donors": {"F": 1, "OH": 4}, "free_energy_above_it_with_no_outer_waters_kJ_per_mol": {"ωB97M-V": 0.1, "PBE0-D3(BJ)": -7.3, "r²SCAN-D4": -1.5, "LC-ωPBE-D3(BJ)": -2.6}}, {"form": "[WOF(OH)₂]⁻", "spin": "singlet", "shape": "square planar", "donors": {"F": 1, "OH": 2, "O": 1}, "free_energy_above_it_with_no_outer_waters_kJ_per_mol": {"ωB97M-V": 6.9, "PBE0-D3(BJ)": 3.1, "r²SCAN-D4": -2.7, "LC-ωPBE-D3(BJ)": 32.9}}], "B3LYP-D4_harmonic_wavenumbers_cm⁻¹": "94 109 119 132 143 154 169 184 189 200 227 279 341 405 426 448 459 494 509 556 595 618 724 740 748 796 1560 3728 3739 3751 3752 3789 3818", "B3LYP-D4_atoms_Å": "W 0.000 0.000 0.000; F -1.977 0.580 -0.181; O 0.085 -0.142 -1.946; O -0.566 -1.841 0.514; O 1.988 -0.540 0.206; O -0.254 0.202 2.295; O 0.536 1.897 0.297; H 0.950 -0.436 -2.278; H -1.523 -1.948 0.639; H 2.108 -1.492 0.333; H -0.012 -0.601 2.786; H 0.283 0.918 2.674; H 1.484 2.032 0.450", "its_clusters_with_outer_waters": [{"hydrogen_bonds_given_to_the_outer_waters": 6, "hydrogen_bonds_taken_from_them": 7, "ωB97M-V_charge_on_them_e": -0.27, "B3LYP-D4_bonds_to_the_centre_Å": {"F": [2.072], "OH": [1.962, 2.007, 2.013, 2.091], "H₂O": [2.22]}, "ωB97M-V_chemical_potential_less_that_with_no_outer_waters_kJ_per_mol": -21.1}], "the_first_cluster's_B3LYP-D4_atoms_Å": "W 0.000 0.000 0.000; F -1.853 0.926 0.001; O -0.078 -0.045 -1.960; O -0.864 -1.787 0.334; O 1.891 -0.894 0.007; O -0.017 0.090 2.218; O 0.806 1.824 0.222; H 0.738 -0.369 -2.396; H -1.815 -1.843 0.083; H 1.856 -1.828 0.292; H -0.309 -0.729 2.690; H 0.770 0.475 2.696; H 1.768 1.810 0.363; O 3.536 0.792 1.168; H 3.000 0.055 0.742; H 4.464 0.521 1.123; O -3.608 -1.446 3.409; H -3.876 -1.263 4.322; H -3.537 -0.553 2.974; O 2.548 -1.036 -2.570; H 3.152 -0.306 -2.776; H 2.418 -0.994 -1.578; O -1.040 -2.283 2.993; H -1.044 -2.272 2.002; H -1.970 -2.059 3.248; O 0.307 3.355 2.357; H 0.408 2.854 1.499; H 0.421 4.292 2.138; O -2.460 -0.858 -2.953; H -2.292 -1.525 -3.635; H -1.560 -0.567 -2.647; O -3.492 -1.888 -0.622; H -3.193 -1.566 -1.510; H -3.790 -2.798 -0.771; O 0.889 -4.190 3.327; H 1.610 -3.795 3.839; H 0.160 -3.525 3.361; O -3.375 0.966 2.190; H -2.863 1.558 2.789; H -2.829 0.919 1.369; O -1.892 2.648 3.832; H -1.539 2.149 4.584; H -1.096 2.909 3.306; O 1.121 -3.673 0.533; H 1.120 -3.900 1.488; H 0.313 -3.117 0.418; O 2.034 1.360 3.378; H 2.686 1.202 2.651; H 1.615 2.218 3.158"}], "run_times": ["a search by a learned potential (OrbMol-v2, with a cheap continuum), with single points and forces by B3LYP-D4 in C-PCM water in PySCF, 3 runs (13 atoms): 142 to 276 s each on 8 vCPUs (AMD EPYC, Intel Xeon).", "relaxation of the likeliest forms by B3LYP-D4 in C-PCM water, in PySCF, 4 runs (13 atoms): 239 to 498 s each on 8 vCPUs (AMD EPYC, Intel Xeon).", "a search by a learned potential (OrbMol-v2, with a cheap continuum), with single points by B3LYP-D4 in C-PCM water in PySCF (3 atoms): 18 s on 8 vCPUs (AMD EPYC).", "relaxation of the likeliest forms by B3LYP-D4 in C-PCM water, in PySCF, 2 runs (3 to 10 atoms): 17 to 514 s each on 4 vCPUs (AMD EPYC).", "vibrations by B3LYP-D4 in C-PCM water, in PySCF, 5 runs (2 to 10 atoms): 5 to 309 s each on 4 vCPUs (AMD EPYC).", "def2-TZVPD single points in PySCF, in four functionals in SMD water, and in ωB97M-V also in C-PCM and a vacuum, 10 runs (2 to 13 atoms): 5 to 337 s each on 4 vCPUs (AMD EPYC, Intel Xeon).", "vibrations by B3LYP-D4 in C-PCM water, in PySCF, 2 runs (13 atoms): 181 to 241 s each on 16 vCPUs (AMD EPYC).", "a search of outer waters by a learned potential (OrbMol-v2, with a cheap continuum), 2 runs (49 atoms): 958 to 1,015 s each on 32 vCPUs (AMD EPYC).", "relaxation with outer waters by B3LYP-D4 in C-PCM water, in PySCF, 4 runs (49 atoms): 841 to 1,366 s each on 16 vCPUs (AMD EPYC, Intel Xeon).", "a search of outer waters by a learned potential (OrbMol-v2, with a cheap continuum), with a closed-shell stand-in for the centre, 2 runs (49 atoms): 944 to 1,675 s each on 32 vCPUs (AMD EPYC).", "vibrations with outer waters by B3LYP-D4 in C-PCM water, in PySCF, 6 runs (49 atoms): 1,318 to 1,919 s each on 32 vCPUs (AMD EPYC).", "def2-TZVPD single points in PySCF, in three functionals in SMD water, 2 runs (49 atoms): 1,222 to 1,351 s each on 16 vCPUs (AMD EPYC, Intel Xeon).", "a search by a learned potential (OrbMol-v2, with a cheap continuum and a closed-shell stand-in for the centre), with single points and forces by B3LYP-D4 in C-PCM water in PySCF, 2 runs (13 atoms): 158 to 218 s each on 8 vCPUs (AMD EPYC).", "relaxation by B3LYP-D4 in C-PCM water, in PySCF (2 atoms): 17 s on 4 vCPUs (AMD EPYC)."]}